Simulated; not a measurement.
{"formula": "SiN2", "space_group": "Pa-3", "property": "point defect", "of": {"defect": "O on N's site"}, "method": {"name": "DD-RSH-CAM supercell at one k-point, with the atoms held where r²SCAN left them after a search in PBEsol, and corrected for its size", "program": "VASP 6.6.1, with our DFT code for the band gap and the permittivities, and pydefect 0.10.1 for the correction", "known_error": "Seventeen donors' levels were 0.19 eV from measured ones on average, but the six deeper than 0.1 eV were 0.4 off and the worst 1.7."}, "notes": ["Charges from +1 to −1 were calculated, in a supercell of 108 atoms whose images lie 9.9 Å apart. There, at one mean-value k-point, away from Γ, VASP relaxed eight defect structures with PBEsol, and then, with r²SCAN, the best at each charge that the defect held. A relaxation stops, often at its first step in the second functional, once it is predicted to gain under 4 meV more in the first or 8 meV in the second, and that gain is counted. One that runs out of steps may have up to 50 meV left. The size correction (after Kumagai and Oba) uses a static permittivity of 10.7.", "Only the nearest neighbours are listed, so longer bonds may be left out.", "The remaining notes are on the crystal's structure and ground state.", "The gap in r²SCAN is typically 20 to 30% too narrow, by our tests."], "caution": "Some of these results are doubtful; see the notes after them.", "structure": {"cell": {"a": 4.44}, "sites": [["Si", "4a", 0, 0, 0], ["N", "8c", 0.4043, 0.4043, 0.4043]], "relaxed_in": "r²SCAN", "starting_structure": "a calculated one from the Open Quantum Materials Database"}, "values": {"host_band_gap_eV": 7.29, "stable_charges": [1, 0, -1], "transition_levels": [{"charges": "+1/0", "above_valence_band_eV": 2.09, "below_conduction_band_eV": 5.21}, {"charges": "0/-1", "above_valence_band_eV": 2.78, "below_conduction_band_eV": 4.52}]}, "ground_state": {"method": "r²SCAN", "program": "our DFT code", "energy_above_hull_meV_per_atom": 375, "magnetic_order": "none"}, "notes_on_the_results": {"notes": ["VASP then ran DD-RSH-CAM on three of the defect's structures and on the perfect cell, with the atoms held. Those are the states that were stable in r²SCAN or might become so, and the hybrid hasn't tested any other charge. The valence-band top is the perfect cell's highest level, moved by r²SCAN's step from its k-point to the true top, and the gap of 7.3 eV is DD-RSH-CAM's by our DFT code. DD-RSH-CAM's share of exact exchange falls from 100% at short range to 19% at long range, which is the inverse of the crystal's electronic permittivity, and is half way between at 0.3 Å.", "As the Fermi level rises through the gap, the defect's charge goes from +1 to 0, then −1. (+1/0) lies 2.09 eV above the valence-band top and 5.21 eV below the conduction-band bottom. (0/−1) lies 2.78 eV above the valence-band top and 4.52 eV below the conduction-band bottom.", "Counting from the valence-band top, the study from r²SCAN's energies, in HSE06's gap of 6.7 eV, has (+1/0) at 1.73 eV; (0/−1) at 2.58 eV. That puts (+1/0) 5.00 eV and (0/−1) 4.15 eV below HSE06's conduction-band bottom.", "At a charge of +1, it has 1 N at 1.48 Å, where N had 1 N at 1.47 Å. At a charge of 0, with one unpaired electron and 66% of the atoms' spin on one N, it has 3 Si at 1.84 Å and 1 N at 2.03 Å, where N had 1 N at 1.47 Å and 3 Si at 1.89 Å, and lies 0.3 Å off the site. At a charge of −1, it has 3 Si at 1.79 Å, where N had 1 N at 1.47 Å and 3 Si at 1.89 Å, and lies 0.4 Å off the site.", "At a charge of −1, DD-RSH-CAM leaves a force of 0.7 eV/Å, net of any in the perfect cell, on an atom, so that state might gain up to some tenths of an eV by relaxing."]}, "run_times": {"this_property": ["Our DFT code, r²SCAN DFPT permittivity and Born charges with their ground state (12 atoms, 5×5×5 k-mesh, 5×5×5 k-mesh for the density and further k-points of its own for the field's response): 10 s on 4 vCPUs (AMD EPYC).", "Our DFT code, RPA@r²SCAN dielectric matrix at one q-point with its ground state (12 atoms, 4 k-points, 786 empty bands, 150 eV screening cutoff): 6 s on 4 vCPUs (AMD EPYC).", "Our DFT code, DD-RSH-CAM single point (12 atoms, 54 k-points): 7 s on 16 vCPUs (AMD EPYC).", "Our DFT code, DD-RSH-CAM's screened stand-in single point with band energies (12 atoms, 54 k-points, bands at 4 k-points): 18 s on 16 vCPUs (AMD EPYC).", "Our DFT code, r²SCAN single point (12 atoms, 5×5×5 k-mesh): 6 s on 4 vCPUs (AMD EPYC).", "Our DFT code, HSE06 single point with band energies (12 atoms, 54 k-points, bands at 4 k-points): 14 s on 16 vCPUs (AMD EPYC).", "Our DFT code, r²SCAN single point with band energies (12 atoms, 250 k-points, bands at 4 k-points): 3 s on 4 vCPUs (AMD EPYC).", "Our DFT code, r²SCAN DFPT Γ-point phonons, permittivity and Born charges with their ground state (12 atoms, 5×5×5 k-mesh, 5×5×5 k-mesh for the density and further k-points of its own for the field's response): 8 s on 16 vCPUs (AMD EPYC).", "pydefect, finite-size charge corrections, 9 runs: 2 to 4 s each on 4 vCPUs (AMD EPYC), summing to 27 s.", "Its runs, timed or not, include those on the perfect crystal, and the semilocal search for the defect's structures."]}}